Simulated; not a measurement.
{"formula": "BaSr5Ca6", "space_group": "Immm", "property": "plasma frequency and Fermi velocity", "method": {"name": "r²SCAN", "program": "The DFT code and BoltzTraP2 26.3.1", "known_error": "In our tests on 28 metals, its plasma frequencies missed the measured ones by 13% in the median and were mostly too high, most of all in the magnets Fe and FeSn, at 1.7 and 2.6 times the measured."}, "notes": ["BoltzTraP2 interpolated the bands from 3194 irreducible k-points. The sums over the Fermi surface are at 300 K, without spin–orbit coupling. The plasma frequency is Drude's, unscreened. All electrons are taken to have one mean free path λ, which isn't calculated. Correlations that make electrons heavier are left out.", "These are the figures of the magnetic order that is given, and can change much with that order."], "caution": "The crystal's structure or ground state is in some doubt; see the notes after the results.", "structure": {"cell": {"a": 5.877, "b": 11.647, "c": 17.67}, "sites": [["Ba", "2a", 0, 0, 0], ["Sr", "2d", 0.5, 0, 0.5], ["Sr", "4i", 0, 0, 0.3326], ["Sr", "4j", 0.5, 0, 0.1677], ["Ca", "4h", 0, 0.2453, 0.5], ["Ca", "8l", 0, 0.2524, 0.1678]], "relaxed_in": "r²SCAN", "starting_structure": "a calculated one from the Alexandria database"}, "values": {"plasma_frequency_eV": 2.57, "rms_fermi_velocity_1e5_m_per_s": 3.45, "resistivity_times_mean_free_path_1e-16_ohm_m2": 28.4, "lowest_plasma_frequency_eV": 2.41, "highest_plasma_frequency_eV": 2.68, "resistivity_times_mean_free_path_along_best_axis_1e-16_ohm_m2": 26.9, "resistivity_times_mean_free_path_along_worst_axis_1e-16_ohm_m2": 30.9, "spin_polarisation_of_current_percent": -5}, "ground_state": {"method": "r²SCAN", "program": "dft", "energy_above_hull_meV_per_atom": 33, "magnetic_order": "ferromagnetic", "kind_of_order_is_decided_in_this_method": false}, "notes_on_the_results": {"notes": ["The plasma frequency is 2.68 eV along a, 2.61 along c and 2.41 along b, with a root mean square of 2.57.", "The resistivity times λ is 26.9 × 10⁻¹⁶ Ω m² along a, 27.8 along c and 30.9 along b, with a harmonic mean of 28.4.", "The mean plasma frequency is 1.77 eV for the majority spin and 1.86 eV for the minority spin, which add in squares. In these sums the two spins have 0.41 and 0.66 states per eV and atom, with root-mean-square velocities of 3.85 and 3.18 × 10⁵ m/s. With one relaxation time, the current's spin polarisation is 5%, in favour of the minority spin.", "The remaining notes are on the crystal's structure and ground state.", "The magnetic order is undecided, since the lowest states are too close to rank with confidence. DFT often gives a metal weak moments that the real one lacks, so this one's may not be real."]}, "run_times": {"this_property": ["r²SCAN single point with band energies, 15 runs (12 atoms, 144 k-points, spin-polarised): from 54 s (bands at 30 k-points) to 2.5 min (bands at 798 k-points) on 16 vCPUs (AMD EPYC), summing to 27 min.", "BoltzTraP2, band interpolation and Boltzmann transport, 5 runs (12 atoms): from 3 s (23 bands, 30 irreducible k-points) to 13 s (25 bands, 1,151 irreducible k-points) on 4 vCPUs (AMD EPYC), summing to 31 s.", "BoltzTraP2, band interpolation and Boltzmann transport (12 atoms, 25 bands, 3,194 irreducible k-points): 52 s on 32 vCPUs (AMD EPYC).", "Together these used 7.7 vCPU-hours."]}}